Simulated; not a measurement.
{"formula": "BaMgRu2Ge2", "space_group": "P4mm", "property": "Bader charges", "method": {"name": "r²SCAN, with Bader's analysis of the density", "program": "our DFT code", "known_error": "In our tests on over 100 crystals, our DFT code's and VASP's mean charges of an element differed by 0.01 e in the median, and by about 0.3 e at most, in perchlorates, where our DFT code's match a calculation with all the electrons."}, "notes": ["Sites are numbered by element in the order of the structure's list, and are given only where an element's atoms differ by 0.05 e or more.", "A Bader charge is not an oxidation state: in a salt it's usually smaller, and in an alloy it also counts how the atoms share the space.", "Our own script averages the atoms' charges, and gives any maximum of the density on a bond between two like atoms of a non-metal or metalloid to those atoms.", "Electrons between the atoms, as in an electride, count as an atom's unless the density has a maximum there."], "structure": {"cell": {"a": 4.349, "c": 6.988}, "sites": [["Ba", "1a", 0, 0, 0], ["Mg", "1b", 0.5, 0.5, 0.379], ["Ru", "2c", 0.5, 0, 0.6268], ["Ge", "1a", 0, 0, 0.4778], ["Ge", "1b", 0.5, 0.5, 0.8053]], "relaxed_in": "r²SCAN", "starting_structure": "a calculated one from the Open Quantum Materials Database"}, "values": {"mean_charges_e": {"Ba": 1.18, "Mg": 1.32, "Ru": -0.79, "Ge": -0.46}, "charges_of_unlike_sites_e": {"Ge1": -0.38, "Ge2": -0.54}, "mean_basin_volumes_Å3": {"Ba": 28.9, "Mg": 12.2, "Ru": 21.2, "Ge": 24.4}}, "ground_state": {"method": "r²SCAN", "program": "our DFT code", "energy_above_hull_meV_per_atom": 69, "magnetic_order": "none"}, "run_times": {"this_property": ["Our DFT code, r²SCAN single point with Bader charges (6 atoms, 640 k-points): 27 s on 4 vCPUs (AMD EPYC)."]}}